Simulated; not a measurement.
{"formula": "LaPaPt2Ge2", "space_group": "P-3m1", "property": "band gap", "method": {"name": "HSE06, without phonons or spin–orbit coupling", "program": "dft", "known_error": "In our tests HSE06 closed several narrow gaps, of up to 0.3 eV, and an optical one of 0.75 eV. A zero can also be false where the real crystal has a lower symmetry."}, "notes": ["The remaining notes are on the crystal's structure and ground state.", "Few compounds of Pa have been made, so a missing competing phase is likelier than usual.", "DFT can miss strong correlation in the 5f bands of protactinium, so the real states at the Fermi level may be quite different."], "structure": {"cell": {"a": 4.325, "c": 8.012}, "sites": [["La", "1a", 0, 0, 0], ["Pa", "1b", 0, 0, 0.5], ["Pt", "2d", "1/3", "2/3", 0.2906], ["Ge", "2d", "1/3", "2/3", 0.7514]], "relaxed_in": "r²SCAN", "starting_structure": "a calculated one from the Alexandria database"}, "values": {"band_gap_eV": 0.0, "band_gap_with_spin_orbit_eV": null}, "ground_state": {"method": "r²SCAN", "program": "dft", "energy_above_hull_meV_per_atom": 0, "band_gap_eV": 0.0, "band_gap_with_spin_orbit_eV": 0.0, "magnetic_order": "none"}, "notes_on_the_results": {"notes": ["HSE06 with spin–orbit coupling wasn't run, since so plain a metal would have no gap with it either."]}, "run_times": {"this_property": ["HSE06 single point with band energies (6 atoms, 196 k-points, bands at 7 k-points): 2.1 min on 16 vCPUs (Intel Xeon)."]}}